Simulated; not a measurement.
{"formula": "Ti6FeGe2", "space_group": "P-62m", "property": "magnetic ordering temperature, exchange couplings and magnons", "method": {"name": "r²SCAN linear response, with a classical Monte Carlo", "program": "The DFT code and UppASD 6.0.2"}, "notes": ["The spins are turned slightly, with all the electrons free to relax, and the energy is mapped on E = −Σ J e·e over pairs of unit vectors, so a positive J favours parallel spins.", "The response is on a k-mesh of 384 points, with 192 empty bands and a smearing of 0.1 eV.", "The model leaves out anisotropy, which can hold a collinear order against a small gain.", "The Curie–Weiss temperature is much rougher than an ordering temperature, and can have the wrong sign where couplings compete.", "A coupling's neighbours are the number of such pairs that an atom of its first site has, on average.", "An element's sites are numbered as they come in the structure.", "The remaining notes are on the crystal's structure and ground state.", "r²SCAN puts the magnetic metals Cr, Fe and Co too low in energy beside many of their compounds, so one that has been made can seem unstable, most of all where that element is among its competing phases."], "caution": "Some of these results are doubtful; see the notes after them.", "structure": {"cell": {"a": 7.203, "c": 3.13}, "sites": [["Ti", "3f", 0.4001, 0, 0], ["Ti", "3g", 0.7497, 0, 0.5], ["Fe", "1a", 0, 0, 0], ["Ge", "2d", "1/3", "2/3", 0.5]], "relaxed_in": "r²SCAN", "starting_structure": "a guess, made by putting other elements into a known structure and scaling its cell"}, "values": {"neel_temperature_K": null, "mean_field_temperature_K": null, "curie_weiss_temperature_K": -148, "model_keeps_the_order": false, "magnon_bandwidth_meV": null, "mean_spins_with_what_they_induce_μB": {"Ti1": 0.68}, "chief_couplings": [{"pair": "Ti1–Ti1", "distance_Å": 3.13, "neighbours": 1.33, "spins": "opposed", "J_meV": -19.9}, {"pair": "Ti1–Ti1", "distance_Å": 3.13, "neighbours": 0.667, "spins": "opposed", "J_meV": -8.3}, {"pair": "Ti1–Ti1", "distance_Å": 3.81, "neighbours": 1.33, "spins": "opposed", "J_meV": -6.9}, {"pair": "Ti1–Ti1", "distance_Å": 3.81, "neighbours": 2.67, "spins": "half opposed", "J_meV": -3.9}, {"pair": "Ti1–Ti1", "distance_Å": 4.93, "neighbours": 2.67, "spins": "parallel", "J_meV": 2.3}, {"pair": "Ti1–Ti1", "distance_Å": 4.93, "neighbours": 5.33, "spins": "half opposed", "J_meV": 1.2}, {"pair": "Ti1–Ti1", "distance_Å": 4.99, "neighbours": 0.667, "spins": "parallel", "J_meV": -2.0}, {"pair": "Ti1–Ti1", "distance_Å": 4.99, "neighbours": 1.33, "spins": "opposed", "J_meV": -0.9}, {"pair": "Ti1–Ti1", "distance_Å": 5.89, "neighbours": 4, "spins": "33% opposed", "J_meV": 1.2}, {"pair": "Ti1–Ti1", "distance_Å": 7.85, "neighbours": 2.67, "spins": "parallel", "J_meV": 0.6}, {"pair": "Ti1–Ti1", "distance_Å": 7.85, "neighbours": 9.33, "spins": "43% opposed", "J_meV": -0.1}]}, "ground_state": {"method": "r²SCAN", "program": "dft", "energy_above_hull_meV_per_atom": 47, "magnetic_order": "antiferromagnetic"}, "notes_on_the_results": {"notes": ["With all its spins parallel, the crystal lies 5.7 meV per spin above this order in r²SCAN, which is far less than in the model. So its spins don't follow the model, and none of these values can be relied on.", "In this calculation it is a metal. The moment on Fe (0.11 μB) counts as induced, and not as a spin.", "All of one atom's couplings add up to: Ti1 +52.2 meV. In such a sum each counts as positive where it favours this order. The model fades them out between 7 and 14 Å, and each sum is of the faded ones, though the chief couplings are given whole. Pairs that the crystal's symmetry relates have different couplings in this order, which no Heisenberg model on a rigid lattice would give. The couplings are therefore averaged, and then add up to: Ti1 +47.2 meV. In the model, parallel spins lie 43 meV per spin above this order, with the structure held.", "Cooled in UppASD, the model ends in a spiral or canted state, 3.5 meV per spin below this order. That gain is 12.8% of the cooled state's energy. In that state the Ti1–Ti1 pairs at 3.81 Å that are parallel in this order have a mean cosine of −0.50, and the Ti1–Ti1 pairs at 3.81 Å that are opposed in this order have a mean cosine of −0.50. That is for the averaged couplings. With those that were calculated, a small turn lowers this order's energy.", "In a classical Monte Carlo (UppASD) the cooled state orders at 118 K, against 209 K in mean field. Since that state isn't the collinear order that was calculated, neither of its temperatures is given as a value. Couplings from small turns may not hold so far from the calculated order, so they suggest only that turning some spins would lower it. Moments this small change their size as they turn, which the model leaves out, so the temperatures may be wrong by a factor of two or more.", "The remaining notes are on the crystal's structure and ground state.", "DFT often gives a metal weak moments that the real one lacks, so this one's may not be real."]}, "run_times": {"this_property": ["r²SCAN single point (18 atoms, 72 k-points, spin-polarised, light settings): 68 s on 4 vCPUs (Intel Xeon).", "r²SCAN single point with exchange couplings (18 atoms, 384 k-points, spin-polarised): 4.6 h on 16 vCPUs (Intel Xeon).", "UppASD, classical Heisenberg Monte Carlo temperature scan with the model's ground state (6 spins and 708 couplings per cell, supercells of some thousands of spins): 32 s on 16 vCPUs (AMD EPYC).", "Together these used 73 vCPU-hours."]}}